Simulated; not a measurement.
{"formula": "Zr3VF15", "space_group": "R-3c", "property": "effective masses", "method": {"name": "r²SCAN+U without spin–orbit coupling or phonons, as the bare bands' conductivity masses, averaged over each edge's carriers at 300 K", "program": "The DFT code and BoltzTraP2 26.3.1"}, "notes": ["A carrier's mass is the harmonic mean over directions.", "The distance to the next band is the least at one k-point, among the states within 0.1 eV of the edge.", "A density-of-states mass is that of one band with both spins which would hold as many carriers.", "The moments are held in their order, which a real crystal may have lost at 300 K. Another order, even of nearly the same energy, can halve or double a heavy mass.", "Values are capped at 50 mₑ. A heavier mass is only rough, and the interpolation's noise can make it far too light.", "These masses can depend strongly on the U, and with the same U two codes differed by a quarter in one of our tests. Real carriers in such a crystal may hop as small polarons, which are left out.", "Coordinates of k are in the reciprocal axes of the conventional cell.", "The remaining notes are on the crystal's structure and ground state.", "In our tests on five chlorides and bromides, the gap in r²SCAN with a U was up to 1.5 eV too narrow. We have tested no fluoride, whose gap may be several eV too narrow.", "r²SCAN+U can choose the wrong magnetic order, or give one to a crystal that really has none."], "caution": "Some of these results are doubtful; see the notes after them.", "values": {"electron_mass_mₑ": "over 50", "electron_masses_by_direction_mₑ": {"in the ab plane": "over 50", "along c": "over 50"}, "electron_density_of_states_mass_mₑ": 13, "effective_density_of_conduction_states_at_300_K_per_cm3": 1.1e+21, "conduction_bottom_at": "Γ", "distance_to_the_next_conduction_band_of_its_spin_eV": 0.0, "distance_to_the_conduction_bottom_of_the_other_spin_eV": 1.11, "hole_mass_mₑ": 48, "hole_masses_by_direction_mₑ": {"in the ab plane": 45, "along c": "over 50"}, "hole_density_of_states_mass_mₑ": 22, "effective_density_of_valence_states_at_300_K_per_cm3": 2.6e+21, "valence_top_at": "near k = (0, 0.24, 0.54)", "distance_to_the_next_valence_band_of_its_spin_eV": 0.0, "distance_to_the_valence_top_of_the_other_spin_eV": 2.94}, "structure": {"cell": {"a": 11.954, "c": 11.057}, "sites": [["Zr", "18e", 0.4318, 0, 0.25], ["V", "6a", 0, 0, 0.25], ["F", "18e", 0.7074, 0, 0.25], ["F", "36f", 0.0583, 0.4812, 0.6227], ["F", "36f", 0.0736, 0.1556, 0.1488]], "relaxed_in": "r²SCAN+U (U = 1 eV on V)", "starting_structure": "a guess, made by putting other elements into another crystal's structure, and relaxing or resizing it with learned potentials"}, "ground_state": {"method": "r²SCAN+U", "program": "dft", "energy_above_hull_meV_per_atom": 2, "magnetic_order": "ferromagnetic", "kind_of_order_is_decided_in_this_method": false}, "notes_on_the_results": {"notes": ["Electrons, whose edge lies at Γ: 71 mₑ in the ab plane and 140 along c, with a harmonic mean of 85. Their density-of-states mass, that of one band with both spins which would hold as many carriers as all their valleys do, is 12.7 mₑ. At the edge's own wavevector, the next band of its spin lies 0.04 eV higher. Among the states within 0.1 eV of the edge, that vertical distance falls to zero. The other spin's edge lies about 1.11 eV higher.", "The valence band comes within 0.02 eV of its top at Γ too.", "Holes, whose edge lies at a point near k = (0, 0.24, 0.54): 45.0 mₑ in the ab plane and 57 along c, with a harmonic mean of 48.5. Their band comes within 0.02 eV of that edge at Γ, where the gap counts as direct. Their density-of-states mass, that of one band with both spins which would hold as many carriers as all their valleys do, is 22.3 mₑ. At the edge's own wavevector, the next band of its spin lies 0.03 eV lower. Among the states within 0.1 eV of the edge, that vertical distance falls to zero. The other spin's edge lies about 2.94 eV lower.", "The gap of these bands, 1.93 eV, is well under HSE06's, 3.74, but HSE06 can overstate the gaps of such compounds, so either may be the nearer.", "The remaining notes are on the crystal's structure and ground state.", "The magnetic order is undecided, since the lowest states are too close to rank with confidence."], "on_the_method": {"known_error": "We have no test on magnets or on bands as narrow as its electrons' and holes', whose masses depend strongly on the functional and the U, and whose real carriers often hop as small polarons."}}, "run_times": {"this_property": ["r²SCAN+U single point with band energies, 5 runs (38 atoms, 100 k-points, spin-polarised): from 22 s (bands at 2 k-points) to 4.2 min (bands at 320 k-points) on 16 vCPUs (AMD EPYC), summing to 8.8 min.", "BoltzTraP2, band interpolation and Boltzmann transport (38 atoms, 6 bands, 38 irreducible k-points): 3 s on 4 vCPUs (AMD EPYC).", "Together these used 2.4 vCPU-hours."]}}